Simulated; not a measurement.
{"formula": "K4MnAs2S8", "space_group": "P2/c", "property": "band gap", "method": {"name": "HSE06, without phonons or spin–orbit coupling", "program": "dft", "known_error": "In our tests on eight chalcogenides of divalent manganese, HSE06 missed the measured gap by 0.3 eV on average, and was about 1 eV too narrow in the one oxide."}, "notes": ["Whether the gap is direct is judged in the zone of the magnetic cell, which is twice as large as the crystal's primitive cell and folds its bands.", "Excitations within a partly filled d shell can absorb light far below this gap.", "The remaining notes are on the crystal's structure and ground state.", "r²SCAN+rVV10 can choose the wrong magnetic order, or give one to a crystal that really has none."], "values": {"band_gap_eV": 2.95, "gap_type": "direct", "least_direct_gap_eV": 2.95}, "structure": {"cell": {"a": 9.111, "b": 8.532, "c": 21.492, "beta": 110.01}, "sites": [["K", "2e", 0, 0.0914, 0.25], ["K", "2e", 0, 0.6207, 0.25], ["K", "4g", 0.2689, 0.3826, 0.985], ["K", "4g", 0.2954, 0.396, 0.1639], ["K", "4g", 0.4727, 0.1143, 0.8664], ["Mn", "4g", 0.1265, 0.1296, 0.4582], ["As", "4g", 0.1187, 0.1641, 0.6145], ["As", "4g", 0.3261, 0.3114, 0.3757], ["S", "4g", 0.0808, 0.3504, 0.3672], ["S", "4g", 0.1001, 0.3384, 0.5387], ["S", "4g", 0.1121, 0.1106, 0.882], ["S", "4g", 0.1786, 0.0503, 0.0709], ["S", "4g", 0.2805, 0.2342, 0.7082], ["S", "4g", 0.3512, 0.1965, 0.2912], ["S", "4g", 0.4104, 0.1588, 0.4626], ["S", "4g", 0.4534, 0.4723, 0.8924]], "relaxed_in": "r²SCAN+rVV10", "starting_structure": "a measured one from the Crystallography Open Database"}, "ground_state": {"method": "r²SCAN+rVV10", "program": "dft", "energy_above_hull_meV_per_atom": 13, "band_gap_eV": 1.87, "magnetic_order": "antiferromagnetic"}, "run_times": {"this_property": ["HSE06 single point with band energies (120 atoms, 2 k-points, bands at 2 k-points, spin-polarised): 4.5 min on 32 vCPUs (Intel Xeon)."]}}